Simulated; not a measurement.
{"formula": "SrSn2Se4", "space_group": "Fdd2", "property": "relaxed structure and ground state", "method": {"name": "vdW-DF2", "program": "VASP 6.6.1", "in_general": "The crystal is relaxed with density functional theory in VASP, a plane-wave PAW code, using vdW-DF2, a nonlocal van der Waals functional, with spin. DFT starts from a learned potential's guess (PET-MAD or PET-OMat) where that lies near the starting structure, and from the starting structure too where the guess goes far. A few collinear magnetic orders are tried wherever a moment survives, and the relaxation keeps the starting symmetry unless such an order lowers it. All this is at 0 K, for perfectly ordered crystals, without zero-point energy, spin–orbit coupling or a Hubbard U. VASP gives the energies, forces and stresses, and our own optimiser moves the atoms and the cell, with the stress corrected for the finite cutoff."}, "values": {"volume_Å3_per_atom": 33.95, "density_g_per_cm3": 4.48, "formation_energy_eV_per_atom": -0.868, "band_gap_eV": 0.9, "least_direct_gap_eV": 0.9, "magnetic_order": "none"}, "structure": {"cell": {"a": 22.518, "b": 22.241, "c": 15.185}, "sites": [["Sr", "8a", 0, 0, 0], ["Sr", "8a", 0, 0, 0.4883], ["Sr", "16b", 0.0085, 0.2437, 0.9957], ["Sn", "16b", 0.0692, 0.1236, 0.2124], ["Sn", "16b", 0.0781, 0.3745, 0.276], ["Sn", "16b", 0.1113, 0.3767, 0.7496], ["Sn", "16b", 0.1128, 0.1252, 0.7458], ["Se", "16b", 0.0235, 0.3773, 0.6023], ["Se", "16b", 0.0314, 0.1221, 0.8725], ["Se", "16b", 0.0304, 0.1268, 0.3773], ["Se", "16b", 0.0325, 0.3734, 0.0757], ["Se", "16b", 0.1137, 0.2223, 0.6465], ["Se", "16b", 0.1127, 0.0299, 0.6426], ["Se", "16b", 0.1242, 0.219, 0.1453], ["Se", "16b", 0.1271, 0.0289, 0.149]], "relaxed_in": "vdW-DF2", "starting_structure": "a measured one from the Crystallography Open Database", "before_relaxation": {"space_group": "Fdd2", "cell": {"a": 21.892, "b": 21.893, "c": 13.547}, "sites": [["Sr", "8a", 0, 0, 0], ["Sr", "8a", 0, 0, 0.4948], ["Sr", "16b", 0.0018, 0.2473, 0.9958], ["Sn", "16b", 0.0683, 0.1254, 0.2067], ["Sn", "16b", 0.0741, 0.3748, 0.2785], ["Sn", "16b", 0.1127, 0.3761, 0.7489], ["Sn", "16b", 0.114, 0.1246, 0.7488], ["Se", "16b", 0.0317, 0.3755, 0.6107], ["Se", "16b", 0.0337, 0.1231, 0.8794], ["Se", "16b", 0.0359, 0.127, 0.3844], ["Se", "16b", 0.0369, 0.3743, 0.0979], ["Se", "16b", 0.1205, 0.2153, 0.6332], ["Se", "16b", 0.121, 0.0355, 0.6299], ["Se", "16b", 0.1222, 0.2156, 0.1301], ["Se", "16b", 0.1227, 0.034, 0.1329]]}}, "measured": ["The calculation began from the structure of COD 4000406 (Assoud et al., Chemistry of Materials, 2004, doi:10.1021/cm0499242)."], "notes_on_the_results": {"notes": ["Relaxed SrSn₂Se₄: space group Fdd2, 56 atoms in the primitive cell, 33.95 Å³ per atom, 4.48 g/cm³", "Neighbours: Sr1 and Sr3 have 8 Se at 3.18 to 3.70 Å. Sr2 has 8 Se at 3.20 to 3.52 Å. Sn1 and Sn4 have 4 Se at 2.63 to 2.68 Å [SnSe₄, with angles of 97 to 122°]. Sn2 has 4 Se at 2.87 to 3.21 Å [SnSe₄, with angles of 89, 90, 102 and 134°]. Sn3 has 4 Se at 2.98 to 3.13 Å [SnSe₄, with angles of 86 to 131°; 3 more Se at 3.73 to 3.78 Å]. Se1, Se2 and Se7 have 2 Sn at 2.66 to 2.98 Å and 2 Sr at 3.19 to 3.50 Å. Se3 and Se4 have 2 Sn (1 at 2.65 and 1 at 3.06 to 3.21 Å) and 2 Sr at 3.18 to 3.51 Å. Se5, Se6 and Se8 have 2 Sn (1 at 2.63 to 2.66 and 1 at 3.00 to 3.13 Å) and 2 Sr at 3.34 to 3.70 Å. The shortest Sn–Sn distance is 3.66 Å.", "DFT ends in this structure from the starting structure.", "Formation energy: −0.868 eV per atom, from fcc Sr (space group Fm-3m), grey Sn (space group Fd-3m) and trigonal Se (space group P3_121).", "Magnetism: no moments survive from a start with parallel spins.", "Band gap (vdW-DF2): 0.90 eV, direct, at a point near k = (0, 0, 0.47). Here k is in the reciprocal axes of the conventional cell."]}, "run_times": {"this_calculation": ["The learned potential PET-MAD, first guess at the structure, which DFT may not use (56 atoms): 29 s on 4 vCPUs (AMD EPYC).", "VASP, vdW-DF2 single point, with its SCF unconverged, 2 runs (56 atoms, 4 k-points, spin-polarised, light settings): 86 min each on 32 vCPUs (AMD EPYC).", "VASP, check of an input that wasn't run, unfinished: 1 s on 32 vCPUs (AMD EPYC).", "VASP, vdW-DF2 single point, 2 runs (56 atoms): 24 min (16 k-points) and 25 min (4 k-points, spin-polarised, light settings) on 32 vCPUs (AMD EPYC).", "The learned potential PET-OMat, finite-difference Hessian to precondition DFT's relaxation, 3 runs (56 atoms): 14 to 20 s each on 4 vCPUs, summing to 53 s.", "VASP, vdW-DF2 relaxation, 3 runs (56 atoms, 4 k-points): from 46 min (3 steps) to 4.1 h (18 steps) on 32 vCPUs (Intel Xeon), summing to 6.2 h.", "VASP, vdW-DF2 single point with band energies (56 atoms, 16 k-points, bands at 34 k-points): 2.5 h on 32 vCPUs (AMD EPYC).", "Together these used 398 vCPU-hours."]}}